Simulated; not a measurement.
{"material": "amorphous Be₀.₆Sr₀.₄O₁ on monolayer MoTe₂", "family": "amorphous insulators on monolayer channels", "design": {"channel": "MoTe2", "host": "Be", "guest": "Sr", "share": 0.4, "nitrogen": 0}, "what": "one cell of amorphous Be₀.₆Sr₀.₄O₁", "formula": "Be38Sr25O63", "method": "Quenched from the melt with the learned potential PET-MAD, which also gave the vibrations, and relaxed with its cell in r²SCAN (our DFT code). The gap with vibrations is from one snapshot, so its difference from the gap at rest is noisy. A gap is at Γ. It passes over one filled level for every 20 anions, and up to as many empty ones that are spread over fewer than ten atoms. The optical permittivity is from r²SCAN in VASP.", "check_against_measurements": {"summary": "This method failed its check, against 20 barriers for holes by photoemission on MoS₂ and WS₂ of one or more layers. A change of insulator was 1.31 eV off (root mean square), where 0.5 was allowed and predicting no change gives 1.28. The values were 1.0 eV off, and the worst, one each of TiO₂ and ZnO, 2.5 eV. Three changes of channel on silica were 0.95 eV off, against 0.57. Six conduction edges by internal photoemission were from 0.4 eV too low to 1.4 eV too high. These figures are from before hydrogen was tethered to the anions in the melt. The channel's gap, which the barrier for electrons subtracts, is unchecked, as are the density, the permittivity and the bonds.", "properties": {}}, "caveats": ["By our own rule, a cell is partly crystallised if its cations' strongest Bragg peak is over half a perfect crystal's. Glassy ones have 0.15 to 0.4 of it, and some lie between.", "The hybrid's gaps of these glasses can miss those of real films by about 2 eV either way. Silica's is 9.9 eV against a measured 8.9 (Afanas'ev and Stesmans, 2000)."], "quench_ps": 13.8, "partly_crystallised": false, "density_g_cm3": 3.701, "optical_permittivity_zz": 2.949, "gap_ev": {"r2scan": 4.053, "hse06": 5.071, "dielectric_dependent_pbe0": 6.625, "dielectric_dependent_pbe0_with_vibrations": 6.321}, "cations": {"Be": {"anions_around": 3.368, "median_bond_angstrom": 1.581}, "Sr": {"anions_around": 6.72, "median_bond_angstrom": 2.586}}, "largest_force_left_ev_angstrom": 0.048, "structure_from_learned_potential": {"lattice_angstrom": [[11.646, 0.0, 0.0], [0.0, 11.646, 0.0], [0.0, 0.0, 11.646]], "sites_fractional": [["Be", 0.085, 0.7814, 0.5239], ["Be", 0.8813, 0.457, 0.3332], ["O", 0.9652, 0.5502, 0.9662], ["O", 0.2518, 0.3218, 0.8269], ["Sr", 0.3325, 0.3617, 0.5899], ["Be", 0.0204, 0.8368, 0.9497], ["O", 0.7326, 0.7948, 0.2193], ["Be", 0.0622, 0.2887, 0.128], ["Sr", 0.468, 0.9825, 0.3596], ["O", 0.1473, 0.7096, 0.4105], ["O", 0.6545, 0.0029, 0.4789], ["O", 0.047, 0.8918, 0.4457], ["Be", 0.4836, 0.4113, 0.0884], ["O", 0.3115, 0.0387, 0.2068], ["Be", 0.2574, 0.6099, 0.43], ["O", 0.0018, 0.1217, 0.5993], ["Be", 0.6612, 0.8761, 0.1455], ["O", 0.9818, 0.7278, 0.5937], ["Be", 0.6496, 0.6343, 0.8612], ["Sr", 0.4634, 0.6508, 0.6376], ["O", 0.4109, 0.3771, 0.384], ["O", 0.1326, 0.8761, 0.2261], ["Be", 0.5412, 0.3054, 0.7606], ["O", 0.989, 0.1844, 0.1558], ["O", 0.1375, 0.0764, 0.3502], ["O", 0.2492, 0.5635, 0.5674], ["O", 0.3273, 0.1579, 0.9387], ["Sr", 0.8942, 0.9902, 0.1725], ["Be", 0.1477, 0.8388, 0.3609], ["Sr", 0.69, 0.442, 0.6264], ["Sr", 0.8551, 0.9648, 0.5606], ["Be", 0.8725, 0.3371, 0.7792], ["O", 0.5955, 0.3698, 0.1389], ["O", 0.8538, 0.2265, 0.8493], ["O", 0.1375, 0.2969, 0.5472], ["Be", 0.6663, 0.7527, 0.7043], ["Be", 0.3751, 0.2875, 0.8803], ["Sr", 0.1601, 0.0679, 0.0611], ["O", 0.9062, 0.0544, 0.3692], ["Be", 0.3557, 0.4608, 0.2972], ["Sr", 0.5578, 0.1086, 0.623], ["O", 0.6019, 0.8147, 0.807], ["Be", 0.9796, 0.4467, 0.0589], ["Be", 0.0326, 0.2488, 0.614], ["Be", 0.8531, 0.5607, 0.8957], ["O", 0.2711, 0.901, 0.3963], ["O", 0.5535, 0.5759, 0.9415], ["Be", 0.6807, 0.0962, 0.0871], ["O", 0.2127, 0.7961, 0.5955], ["Be", 0.517, 0.8974, 0.7502], ["O", 0.1867, 0.0868, 0.7792], ["Be", 0.5684, 0.2384, 0.1704], ["O", 0.0792, 0.5283, 0.1391], ["Sr", 0.44, 0.9911, 0.0491], ["O", 0.5737, 0.8022, 0.4055], ["O", 0.8215, 0.3549, 0.3898], ["Sr", 0.9813, 0.0714, 0.8042], ["O", 0.1507, 0.3302, 0.2172], ["Be", 0.1559, 0.8282, 0.1005], ["O", 0.7699, 0.0422, 0.7468], ["Be", 0.8736, 0.251, 0.1375], ["O", 0.0043, 0.8205, 0.817], ["O", 0.4444, 0.9856, 0.824], ["O", 0.7687, 0.1715, 0.1489], ["Be", 0.51, 0.6727, 0.4008], ["Be", 0.2113, 0.6352, 0.836], ["O", 0.5486, 0.6441, 0.261], ["Be", 0.4869, 0.2561, 0.4242], ["Be", 0.2349, 0.1904, 0.8365], ["O", 0.0156, 0.4683, 0.3472], ["O", 0.5678, 0.1556, 0.0646], ["Sr", 0.2536, 0.8825, 0.8055], ["O", 0.589, 0.2886, 0.5062], ["O", 0.0566, 0.7499, 0.0495], ["O", 0.7063, 0.9681, 0.0637], ["O", 0.9577, 0.3419, 0.6775], ["O", 0.8259, 0.4527, 0.8226], ["O", 0.9924, 0.9599, 0.9896], ["O", 0.1978, 0.593, 0.9555], ["O", 0.6578, 0.6246, 0.727], ["O", 0.5325, 0.8553, 0.1733], ["O", 0.6616, 0.2579, 0.7543], ["Sr", 0.2993, 0.2175, 0.3022], ["Be", 0.4102, 0.1081, 0.8409], ["O", 0.0618, 0.3381, 0.0068], ["Sr", 0.206, 0.0654, 0.5557], ["Be", 0.2233, 0.6666, 0.6561], ["Sr", 0.7266, 0.171, 0.3774], ["Sr", 0.7781, 0.8787, 0.8854], ["O", 0.8696, 0.3816, 0.1103], ["O", 0.444, 0.3795, 0.9588], ["Sr", 0.0751, 0.433, 0.8263], ["Sr", 0.0107, 0.2491, 0.3732], ["Sr", 0.6164, 0.4394, 0.342], ["O", 0.1106, 0.6278, 0.7426], ["O", 0.3925, 0.1642, 0.4836], ["Sr", 0.7547, 0.7027, 0.4393], ["O", 0.7669, 0.6579, 0.9261], ["Sr", 0.7112, 0.328, 0.9693], ["O", 0.3736, 0.6921, 0.4375], ["Sr", 0.4103, 0.6769, 0.104], ["Sr", 0.2447, 0.4172, 0.0412], ["Be", 0.027, 0.0099, 0.3889], ["Be", 0.4963, 0.4766, 0.8766], ["O", 0.2526, 0.87, 0.0215], ["O", 0.5317, 0.2013, 0.2929], ["Sr", 0.718, 0.5954, 0.1248], ["O", 0.8193, 0.568, 0.2998], ["Be", 0.5938, 0.7729, 0.2702], ["O", 0.2405, 0.5197, 0.3257], ["Be", 0.223, 0.9816, 0.2893], ["Be", 0.0776, 0.6138, 0.0231], ["Be", 0.6096, 0.8812, 0.5306], ["Be", 0.1253, 0.4632, 0.2627], ["O", 0.4982, 0.8945, 0.6187], ["O", 0.7118, 0.8157, 0.6013], ["O", 0.5868, 0.5848, 0.4836], ["O", 0.3101, 0.6838, 0.7692], ["O", 0.4442, 0.2185, 0.7764], ["Be", 0.0212, 0.7289, 0.7208], ["O", 0.3962, 0.4696, 0.1673], ["Sr", 0.05, 0.5081, 0.5465], ["O", 0.5071, 0.4331, 0.7501], ["Be", 0.2883, 0.792, 0.4745], ["Be", 0.7572, 0.1667, 0.7793], ["Sr", 0.0008, 0.6711, 0.257]]}, "structure_after_r2scan": {"lattice_angstrom": [[11.992, 0.2, 0.258], [0.2, 11.601, -0.078], [0.258, -0.078, 11.431]], "sites_fractional": [["Be", 0.0904, 0.7826, 0.5252], ["Be", 0.8783, 0.4635, 0.3491], ["O", 0.95, 0.5613, 0.9806], ["O", 0.2479, 0.3254, 0.8233], ["Sr", 0.3402, 0.3531, 0.5972], ["Be", 0.0194, 0.8434, 0.9518], ["O", 0.743, 0.8015, 0.2145], ["Be", 0.0543, 0.2921, 0.1324], ["Sr", 0.4706, 0.9799, 0.361], ["O", 0.1636, 0.7113, 0.4106], ["O", 0.6555, 0.0003, 0.4732], ["O", 0.0508, 0.8885, 0.4427], ["Be", 0.473, 0.4121, 0.0845], ["O", 0.3166, 0.0455, 0.2127], ["Be", 0.2637, 0.6042, 0.4301], ["O", 0.0108, 0.1192, 0.593], ["Be", 0.6707, 0.88, 0.1407], ["O", 0.9871, 0.7287, 0.592], ["Be", 0.6465, 0.6301, 0.8534], ["Sr", 0.4574, 0.6413, 0.6394], ["O", 0.4094, 0.3699, 0.3794], ["O", 0.1453, 0.8752, 0.2251], ["Be", 0.5382, 0.3062, 0.7623], ["O", 0.9775, 0.1945, 0.1623], ["O", 0.1331, 0.0736, 0.3459], ["O", 0.2595, 0.5648, 0.5697], ["O", 0.3201, 0.1643, 0.9404], ["Sr", 0.8918, 0.9943, 0.1643], ["Be", 0.1564, 0.8401, 0.3581], ["Sr", 0.6831, 0.4237, 0.6101], ["Sr", 0.8556, 0.9595, 0.5558], ["Be", 0.8855, 0.3403, 0.7692], ["O", 0.5793, 0.3601, 0.1284], ["O", 0.8519, 0.2317, 0.8351], ["O", 0.155, 0.2818, 0.534], ["Be", 0.6552, 0.7535, 0.7035], ["Be", 0.3654, 0.2943, 0.8785], ["Sr", 0.1639, 0.0728, 0.0752], ["O", 0.9076, 0.0509, 0.3677], ["Be", 0.3502, 0.4562, 0.2989], ["Sr", 0.5564, 0.1041, 0.625], ["O", 0.5919, 0.8102, 0.8131], ["Be", 0.9693, 0.4526, 0.0669], ["Be", 0.0523, 0.2426, 0.6103], ["Be", 0.8523, 0.5657, 0.8932], ["O", 0.274, 0.9006, 0.3951], ["O", 0.5519, 0.5714, 0.9328], ["Be", 0.6846, 0.0957, 0.0722], ["O", 0.2115, 0.7992, 0.5977], ["Be", 0.5145, 0.8966, 0.7532], ["O", 0.1838, 0.0918, 0.7793], ["Be", 0.5611, 0.2299, 0.1602], ["O", 0.0666, 0.5339, 0.1516], ["Sr", 0.4428, 0.9894, 0.052], ["O", 0.5848, 0.7934, 0.4117], ["O", 0.8069, 0.3672, 0.4045], ["Sr", 0.9813, 0.0718, 0.8032], ["O", 0.142, 0.3262, 0.2189], ["Be", 0.1612, 0.8275, 0.0964], ["O", 0.7729, 0.0443, 0.7423], ["Be", 0.8654, 0.258, 0.1348], ["O", 0.9899, 0.8217, 0.8211], ["O", 0.4443, 0.9909, 0.8257], ["O", 0.7661, 0.1759, 0.133], ["Be", 0.5166, 0.6686, 0.3969], ["Be", 0.2023, 0.6386, 0.8395], ["O", 0.5708, 0.6434, 0.2559], ["Be", 0.4853, 0.2452, 0.4164], ["Be", 0.2312, 0.1937, 0.8379], ["O", 0.0085, 0.4606, 0.3621], ["O", 0.5701, 0.1471, 0.0519], ["Sr", 0.2616, 0.8895, 0.8095], ["O", 0.5812, 0.2803, 0.5014], ["O", 0.056, 0.7576, 0.0531], ["O", 0.7176, 0.9667, 0.0537], ["O", 0.9815, 0.341, 0.6748], ["O", 0.8412, 0.4575, 0.8162], ["O", 0.0118, 0.9704, 0.9912], ["O", 0.178, 0.5864, 0.9546], ["O", 0.6571, 0.6228, 0.712], ["O", 0.5464, 0.8599, 0.1772], ["O", 0.6575, 0.259, 0.7549], ["Sr", 0.2773, 0.2234, 0.3293], ["Be", 0.4105, 0.1147, 0.8465], ["O", 0.0545, 0.3475, 0.0132], ["Sr", 0.2071, 0.0532, 0.5553], ["Be", 0.2239, 0.6704, 0.659], ["Sr", 0.7222, 0.1673, 0.3717], ["Sr", 0.7739, 0.8719, 0.8668], ["O", 0.8565, 0.391, 0.1135], ["O", 0.4291, 0.3869, 0.9557], ["Sr", 0.0725, 0.4404, 0.833], ["Sr", 0.9975, 0.2444, 0.3812], ["Sr", 0.6048, 0.4317, 0.3284], ["O", 0.1109, 0.6325, 0.7424], ["O", 0.3972, 0.1553, 0.485], ["Sr", 0.7461, 0.6703, 0.4769], ["O", 0.7574, 0.6566, 0.9166], ["Sr", 0.7134, 0.3386, 0.9637], ["O", 0.3782, 0.687, 0.4253], ["Sr", 0.4362, 0.6807, 0.1095], ["Sr", 0.2368, 0.4246, 0.0529], ["Be", 0.0277, 0.0075, 0.3867], ["Be", 0.4885, 0.4776, 0.8724], ["O", 0.2594, 0.8692, 0.0194], ["O", 0.5372, 0.1912, 0.2878], ["Sr", 0.7502, 0.6041, 0.1296], ["O", 0.8329, 0.5813, 0.3111], ["Be", 0.6151, 0.7731, 0.2732], ["O", 0.2309, 0.5045, 0.3359], ["Be", 0.2293, 0.9821, 0.2889], ["Be", 0.0657, 0.6182, 0.0312], ["Be", 0.6143, 0.8795, 0.5281], ["Be", 0.1136, 0.4594, 0.2715], ["O", 0.5021, 0.8913, 0.6198], ["O", 0.7137, 0.8229, 0.6097], ["O", 0.5757, 0.5713, 0.4796], ["O", 0.3025, 0.6856, 0.7743], ["O", 0.4431, 0.2227, 0.7779], ["Be", 0.0197, 0.731, 0.7218], ["O", 0.3924, 0.4815, 0.1695], ["Sr", 0.0705, 0.5024, 0.5485], ["O", 0.5019, 0.4336, 0.743], ["Be", 0.2855, 0.7848, 0.4662], ["Be", 0.7576, 0.1705, 0.773], ["Sr", 0.0006, 0.6867, 0.2768]]}, "run_times": ["r²SCAN and HSE06 on the channel in our DFT code, 2 runs (3 to 12 atoms): 17 to 235 s each on 16 vCPUs (AMD EPYC, Intel Xeon).", "melt, quench and vibrations of the glass with PET-MAD, 6 runs (126 atoms): 2,627 to 2,854 s each on 4 vCPUs (AMD EPYC).", "r²SCAN relaxation of the glass in our DFT code, 6 runs (126 atoms): 88 to 241 s each on 16 vCPUs (AMD EPYC).", "levels of the glass in our DFT code, once with HSE06 and twice with dielectric-dependent PBE0, 6 runs (126 atoms): 231 to 379 s each on 16 vCPUs (AMD EPYC).", "melt and quench of the film with PET-MAD, 16 runs (182 atoms): 2,975 to 3,681 s each on 4 vCPUs (AMD EPYC).", "relaxation of the sheet on the film with PET-MAD and D3, 16 runs (218 atoms): 754 to 1,053 s each on 4 vCPUs (AMD EPYC).", "r²SCAN+rVV10 relaxation of the stack in our DFT code, 16 runs (218 atoms): 121 to 629 s each on 16 vCPUs (AMD EPYC, Intel Xeon)."]}